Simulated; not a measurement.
{"formula": "ScOI", "space_group": "C2/m", "property": "lattice thermal conductivity", "of": {"temperature_K": 300}, "method": {"name": "the phonons' Boltzmann equation with three-phonon, four-phonon and isotope scattering, and wave-like tunnelling between branches, on forces from r²SCAN+rVV10", "program": "The DFT code, phono3py 4.13 and FourPhonon 1.3, with our own scripts for the force constants", "known_error": "In our test of r²SCAN+rVV10 near 300 K on 14 crystals of layers or chains, and none of molecules, it was typically a factor of 1.4 from the measured value, and mostly too high."}, "notes": ["The crystal is taken as perfectly ordered, and any mixing of its elements on one kind of site, as in a solid solution, would usually lower the conductivity, and greatly if their masses differ widely.", "The conductivity is a mean over directions, for the perfect lattice as it is at 0 K, whether or not that survives to this temperature.", "The force constants were fitted to the forces in 118 randomly displaced supercells, with Born charges found by perturbation theory with r²SCAN.", "Across weak bonds the value is the least sure: in three layered crystals, other random supercells moved it by 11 to 24%, and the ratio of the best direction to the worst by up to 37%.", "The strongest bonds set the cubic forces' share, which says little of a loosely held atom.", "The carriers' medians are weighted by the heat that each mode carries, and that of the free path needn't be the product of the other two. These medians follow whichever modes still carry the heat, so more scattering can raise them.", "The carriers' speed along a direction is only its part that way, and the figures that name no direction are of the mean.", "Branches are counted from the lowest at each wavevector.", "The phonons' mesh has 810 wavevectors, and a listed mode's share of the heat is that of all its equivalent wavevectors together. The modes nearest Γ also stand for the longer waves that the mesh misses, so their shares, and those of the lowest frequencies, depend on the mesh.", "Tunnelling between branches is in the conductivity, and is left out of the shares of the heat and of the medians.", "An element's sites are numbered in the order in which the structure lists them.", "Wavevectors q are in the reciprocal axes of the conventional cell.", "The values leave out spin–orbit coupling.", "The remaining notes are on the crystal's structure and ground state.", "The gap in r²SCAN+rVV10 is typically 20 to 30% too narrow, by our tests.", "With spin–orbit coupling a gap in r²SCAN+rVV10 is usually too narrow, so it needn't be nearer the real one than the gap without."], "caution": "The crystal's structure or ground state is in some doubt; see the notes after the results.", "values": {"conductivity_W_per_m_K": 4.0, "conductivity_by_axis_W_per_m_K": {"a": 0.74, "b": 6.9, "c": 4.3}, "isotopically_pure_conductivity_W_per_m_K": 4.0, "conductivity_in_100_nm_grains_W_per_m_K": 3.3, "conductivity_by_axis_within_one_100_nm_grain_W_per_m_K": {"a": 0.44, "b": 5.9, "c": 3.4}, "frequency_below_which_heat_is_carried_in_100_nm_grains_cm-1": {"50%": 73, "90%": 450}, "percent_of_heat_by_the_lowest_three_branches_in_100_nm_grains": 28, "lattice_thermal_diffusivity_mm2_per_s": 2.5, "isochoric_heat_capacity_MJ_per_m3_K": 1.57, "heat_carriers": {"median_free_path_nm": 11, "median_speed_km_per_s": 2.2, "median_lifetime_ps": 5.9, "percent_of_heat_capacity_that_carries_half_the_heat": 6.4}, "heat_carriers_along_the_best_direction": {"median_speed_km_per_s": 2.0, "median_lifetime_ps": 5.3, "percent_of_heat_capacity_that_carries_half_the_heat": 5.6}, "heat_carriers_along_the_worst_direction": {"median_speed_km_per_s": 1.8, "median_lifetime_ps": 42, "percent_of_heat_capacity_that_carries_half_the_heat": 0.06}, "frequency_below_which_heat_is_carried_cm-1": {"50%": 61, "90%": 432}, "percent_of_heat_by_frequency_cm-1": {"0 to 50": 42, "50 to 100": 25, "100 to 150": 6, "150 to 200": 5, "200 to 250": 5, "250 to 300": 2, "300 to 350": 3, "350 to 400": 1, "400 to 450": 3, "450 to 500": 5, "over 500": 4}, "percent_of_heat_by_branch": {"1": 13, "2": 11, "3": 9, "4": 14, "5": 6, "6": 6, "7 to 36": 42}, "modes_that_carry_the_most_heat": [{"branch": 4, "at": "q = (0, 0, 1/9)", "equivalent_wavevectors": 2, "frequency_cm-1": 25, "speed_km_per_s": 4.7, "lifetime_ps": 56, "percent_of_heat": 2.2}, {"branch": 4, "at": "q = (1/3, 0, −1/9)", "equivalent_wavevectors": 2, "frequency_cm-1": 27, "speed_km_per_s": 4.4, "lifetime_ps": 39, "percent_of_heat": 1.4}, {"branch": 4, "at": "q = (1/3, 0, 1/9)", "equivalent_wavevectors": 2, "frequency_cm-1": 27, "speed_km_per_s": 4.1, "lifetime_ps": 46, "percent_of_heat": 1.3}, {"branch": 2, "at": "q = (1/3, 1/15, 0)", "equivalent_wavevectors": 4, "frequency_cm-1": 21, "speed_km_per_s": 2.9, "lifetime_ps": 35, "percent_of_heat": 1.0}, {"branch": 3, "at": "q = (1/3, 0, 0)", "equivalent_wavevectors": 2, "frequency_cm-1": 16, "speed_km_per_s": 2.6, "lifetime_ps": 64, "percent_of_heat": 0.9}, {"branch": 1, "at": "q = (1/3, 1/15, 0)", "equivalent_wavevectors": 4, "frequency_cm-1": 16, "speed_km_per_s": 2.2, "lifetime_ps": 46, "percent_of_heat": 0.8}, {"branch": 2, "at": "q = (0, 1/15, 0)", "equivalent_wavevectors": 2, "frequency_cm-1": 19, "speed_km_per_s": 3.0, "lifetime_ps": 40, "percent_of_heat": 0.8}, {"branch": 3, "at": "q = (1/3, 1/15, 0)", "equivalent_wavevectors": 4, "frequency_cm-1": 28, "speed_km_per_s": 3.5, "lifetime_ps": 14, "percent_of_heat": 0.6}], "heat_capacity_weighted_anharmonic_linewidth_percent_of_frequency": 1.9, "cubic_forces_at_classical_thermal_displacements_percent_of_harmonic": 15, "four_phonon_percent_of_heat_carrying_phonons_scattering": 13, "tunnelling_percent_of_conductivity": 5}, "structure": {"cell": {"a": 19.325, "b": 3.853, "c": 7.195, "beta": 93.51}, "sites": [["Sc", "4i", 0.1998, 0, 0.1174], ["Sc", "4i", 0.2012, 0, 0.616], ["O", "4i", 0.2553, 0, 0.372], ["O", "4i", 0.2555, 0, 0.8799], ["I", "4i", 0.0834, 0, 0.8436], ["I", "4i", 0.3978, 0, 0.6489]], "relaxed_in": "r²SCAN+rVV10", "starting_structure": "a calculated one from the Materials Project"}, "ground_state": {"method": "r²SCAN+rVV10", "program": "dft", "energy_above_hull_meV_per_atom": 0, "magnetic_order": "none"}, "notes_on_the_results": {"notes": ["The conductivity would be 22% higher without four-phonon scattering, and 7% lower in the relaxation-time approximation.", "Our own correction for the longest sound waves, which phono3py's mesh samples poorly, gives 6% of the conductivity.", "The grains' walls are taken to scatter every phonon. The conductivity in grains includes 0.19 W/(m K) of tunnelling, which was calculated again with the walls' scattering added to the modes' widths. The values by axis within one grain include tunnelling.", "Tunnelling isn't calculated again for the mean values without four-phonon scattering and with one isotope of each element, but is held at 0.19 W/(m K).", "By the fitted force constants, the lowest optical mode at Γ is 24 cm⁻¹, moving the atoms mostly along b, with 100% of its kinetic energy on I (75% on I1 and 25% on I2); and the lowest mode of the waves that double the cell, at the zone-boundary point q = (1, 0, 0), is 13 cm⁻¹, moving the atoms mostly along b, with 55% of its kinetic energy on I (28% on I2 and 28% on I1), 33% on Sc (17% on Sc1 and 16% on Sc2) and 12% on O. Under 40 cm⁻¹ the fit can be off by tens of cm⁻¹, and can hide a weak instability. A mode can be low because its atoms are heavy, so these shares needn't show which atom is held most loosely.", "A separate calculation of its harmonic spectrum, by frozen waves, found no imaginary mode at its own wavevectors.", "The remaining notes are on the crystal's structure and ground state.", "Learned potentials relaxed some other structures of this formula and put them higher, and DFT didn't calculate them, so one may still be lower."]}, "run_times": {"this_property": ["Drawing of randomly displaced supercells: 2 s on 4 vCPUs (AMD EPYC).", "r²SCAN+rVV10 single point, 114 runs: from 7 s (48 atoms, 4 k-points) to 18 s (60 atoms, 8 k-points) on 16 vCPUs (AMD EPYC), summing to 22 min.", "r²SCAN+rVV10 single point, 8 runs: from 13 s to 16 s (both of those: 36 atoms, 4 k-points) on 4 vCPUs (AMD EPYC), summing to 2.0 min.", "r²SCAN DFPT permittivity and Born charges with their ground state (12 atoms, 60 k-points, further k-points of its own for the field's response): 35 s on 16 vCPUs (AMD EPYC).", "phono3py and FourPhonon, phonon Boltzmann transport with three-phonon scattering and randomly sampled four-phonon processes, after a fit of force constants to given forces (12 atoms, 810 three-phonon q-points): 6.2 min on 16 vCPUs (Intel Xeon).", "Together these used 7.7 vCPU-hours."]}}